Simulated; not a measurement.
{"formula": "VOF3", "space_group": "P2_1/c", "property": "Bader charges", "method": {"name": "r²SCAN+rVV10, with Bader's analysis of the density", "program": "our DFT code", "known_error": "In our tests on over 100 crystals, our DFT code's and VASP's mean charges of an element differed by 0.01 e in the median, and by about 0.3 e at most, in perchlorates, where our DFT code's match a calculation with all the electrons."}, "notes": ["Sites are numbered by element in the order of the structure's list, and are given only where an element's atoms differ by 0.05 e or more.", "A Bader charge is not an oxidation state: in a salt it's usually smaller, and in an alloy it also counts how the atoms share the space.", "Our own script averages the atoms' charges, and gives any maximum of the density on a bond between two like atoms of a non-metal or metalloid to those atoms.", "The remaining notes are on the crystal's structure and ground state.", "A crystal with this formula and space group has been made, but this one began from another, predicted structure, and needn't have the same arrangement of atoms.", "In our tests on thirteen oxides of pentavalent V, the gap in r²SCAN was from 13% narrower than the measured one to 30% wider, and more often wider."], "caution": "The crystal's structure or ground state is in some doubt; see the notes after the results.", "structure": {"cell": {"a": 4.714, "b": 12.022, "c": 4.706, "beta": 72.78}, "sites": [["V", "4e", -0.0199, 0.1567, 0.2787], ["O", "4e", 0.24, 0.5709, 0.0297], ["F", "4e", 0.2235, 0.7068, 0.4818], ["F", "4e", 0.2175, 0.1927, 0.5009], ["F", "4e", 0.2331, 0.0768, 0.0224]], "relaxed_in": "r²SCAN+rVV10", "starting_structure": "a calculated one from the Materials Project"}, "values": {"mean_charges_e": {"V": 2.41, "O": -0.59, "F": -0.61}, "charges_of_unlike_sites_e": {"F1": -0.66, "F2": -0.64, "F3": -0.53}, "mean_basin_volumes_Å3": {"V": 6.5, "O": 15.9, "F": 13.8}}, "ground_state": {"method": "r²SCAN+rVV10", "program": "our DFT code", "energy_above_hull_meV_per_atom": 15, "magnetic_order": "none"}, "notes_on_the_results": {"notes": ["The remaining notes are on the crystal's structure and ground state.", "The crystal's relaxation moved far from the starting structure.", "The crystal lies 15 meV per atom above another structure of this formula, one from our own calculations in space group P2_1/c too but with its atoms arranged differently."]}, "run_times": {"this_property": ["Our DFT code, r²SCAN+rVV10 single point with Bader charges (20 atoms, 189 k-points): 33 s on 16 vCPUs (Intel Xeon)."]}}